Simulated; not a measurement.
{"formula": "Sr2RuAgN", "space_group": "P4/mmm", "property": "plasma frequency and Fermi velocity", "method": {"name": "r²SCAN", "program": "The DFT code and BoltzTraP2 26.3.1", "known_error": "In our tests on 28 metals, its plasma frequencies missed the measured ones by 13% in the median and were mostly too high, most of all in the magnets Fe and FeSn, at 1.7 and 2.6 times the measured."}, "notes": ["BoltzTraP2 interpolated the bands from 180 irreducible k-points. The sums over the Fermi surface are at 300 K, without spin–orbit coupling. The plasma frequency is Drude's, unscreened. All electrons are taken to have one mean free path λ, which isn't calculated. Correlations that make electrons heavier are left out."], "values": {"plasma_frequency_eV": 4.4, "rms_fermi_velocity_1e5_m_per_s": 6.69, "resistivity_times_mean_free_path_1e-16_ohm_m2": 17.6, "lowest_plasma_frequency_eV": 2.35, "highest_plasma_frequency_eV": 6.86, "resistivity_times_mean_free_path_along_best_axis_1e-16_ohm_m2": 7.5, "resistivity_times_mean_free_path_along_worst_axis_1e-16_ohm_m2": 53.3}, "structure": {"cell": {"a": 5.425, "c": 3.788}, "sites": [["Sr", "2e", 0, 0.5, 0.5], ["Ru", "1a", 0, 0, 0], ["Ag", "1c", 0.5, 0.5, 0], ["N", "1b", 0, 0, 0.5]], "relaxed_in": "r²SCAN", "starting_structure": "a calculated one from the Alexandria database"}, "ground_state": {"method": "r²SCAN", "program": "dft", "energy_above_hull_meV_per_atom": 38, "magnetic_order": "none"}, "notes_on_the_results": {"notes": ["The plasma frequency is 2.35 eV in the ab plane and 6.86 along c, with a root mean square of 4.40. On their own k-mesh, these sums have 0.37 states per eV and atom at the Fermi level.", "The resistivity times λ is 53.3 × 10⁻¹⁶ Ω m² in the ab plane and 7.50 along c, with a harmonic mean of 17.6."]}, "run_times": {"this_property": ["r²SCAN single point with band energies, 3 runs (5 atoms, 384 k-points): from 12 s (bands at 80 k-points) to 19 s (bands at 320 k-points) on 4 vCPUs (AMD EPYC), summing to 44 s.", "BoltzTraP2, band interpolation and Boltzmann transport, 2 runs (5 atoms, 5 bands): 6 s (180 irreducible k-points) and 7 s (80 irreducible k-points) on 4 vCPUs (AMD EPYC).", "Together these used 3.8 vCPU-minutes."]}}